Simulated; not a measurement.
{"formula": "SrMgPt2Ge2", "space_group": "P-3m1", "property": "plasma frequency and Fermi velocity", "method": {"name": "r²SCAN", "program": "The DFT code and BoltzTraP2 26.3.1", "known_error": "In our tests on 28 metals, its plasma frequencies missed the measured ones by 13% in the median and were mostly too high, most of all in the magnets Fe and FeSn, at 1.7 and 2.6 times the measured."}, "notes": ["BoltzTraP2 interpolated the bands from 211 irreducible k-points. The sums over the Fermi surface are at 300 K, without spin–orbit coupling. The plasma frequency is Drude's, unscreened. All electrons are taken to have one mean free path λ, which isn't calculated. Correlations that make electrons heavier are left out."], "values": {"plasma_frequency_eV": 5.46, "rms_fermi_velocity_1e5_m_per_s": 7.77, "resistivity_times_mean_free_path_1e-16_ohm_m2": 13.8, "lowest_plasma_frequency_eV": 1.97, "highest_plasma_frequency_eV": 6.54, "resistivity_times_mean_free_path_along_best_axis_1e-16_ohm_m2": 9.86, "resistivity_times_mean_free_path_along_worst_axis_1e-16_ohm_m2": 70.2}, "structure": {"cell": {"a": 4.345, "c": 7.362}, "sites": [["Sr", "1a", 0, 0, 0], ["Mg", "1b", 0, 0, 0.5], ["Pt", "2d", "1/3", "2/3", 0.3206], ["Ge", "2d", "1/3", "2/3", 0.6975]], "relaxed_in": "r²SCAN", "starting_structure": "a calculated one from the Alexandria database"}, "ground_state": {"method": "r²SCAN", "program": "dft", "energy_above_hull_meV_per_atom": 0, "magnetic_order": "none"}, "notes_on_the_results": {"notes": ["The plasma frequency is 6.54 eV in the ab plane and 1.97 along c, with a root mean square of 5.46. On their own k-mesh, these sums have 0.38 states per eV and atom at the Fermi level.", "The resistivity times λ is 9.86 × 10⁻¹⁶ Ω m² in the ab plane and 70.2 along c, with a harmonic mean of 13.8."]}, "run_times": {"this_property": ["r²SCAN single point with band energies, 2 runs (6 atoms, 450 k-points): 13 s (bands at 82 k-points) and 19 s (bands at 211 k-points) on 4 vCPUs (AMD EPYC).", "r²SCAN single point with band energies (6 atoms, 450 k-points, bands at 320 k-points): 9 s on 16 vCPUs (AMD EPYC).", "BoltzTraP2, band interpolation and Boltzmann transport, 2 runs (6 atoms, 5 bands): 11 s (211 irreducible k-points) and 12 s (82 irreducible k-points) on 4 vCPUs (AMD EPYC).", "Together these used 6.1 vCPU-minutes."]}}